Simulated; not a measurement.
{"formula": "HfVCu2Ge4", "space_group": "P4mm", "property": "relaxed structure and formation energy", "method": {"name": "r²SCAN", "program": "dft", "known_error": "On magnetic metals in our tests, it missed measured formation enthalpies by 0.08 eV per atom and volumes by 2% on average. Its competing phases and elements may have used any of our builds. Put on one zero, their energies agreed within 0.13 meV per atom in nine of ten, but about one magnetic run in fifty ended in another state."}, "notes": ["A learned potential took the relaxation's first steps, and DFT finished it. No distortion of lower symmetry was looked for, except any that an order of spins or orbitals brings, so the crystal may be unstable against one.", "The values with spin–orbit coupling rest on a further run, with no atom moved and the spins started along c. All the others leave it out.", "The hull is built from a list of measured and predicted phases of these elements, in the same method. Most of those were relaxed by a learned potential and then loosely by DFT, which in a few left the potential's cell as it was.", "In our tests the cohesive energies of 22 transition metals missed by 0.4 eV per atom on average, and a compound carries its elements' errors in proportion.", "The states at the Fermi level are averaged over about 0.1 eV.", "A label such as Ge1 counts that element's sites, in the structure's order.", "Our list of phases has no other structure of this formula, so none was compared."], "caution": "Some of these results are doubtful; see the notes after them.", "structure": {"cell": {"a": 3.68, "c": 8.883}, "sites": [["Hf", "1a", 0, 0, 0], ["V", "1b", 0.5, 0.5, 0.4615], ["Cu", "2c", 0.5, 0, 0.722], ["Ge", "1a", 0, 0, 0.5403], ["Ge", "1b", 0.5, 0.5, 0.9062], ["Ge", "2c", 0.5, 0, 0.2451]], "relaxed_in": "r²SCAN", "before_relaxation": {"source": "a calculated one from the Open Quantum Materials Database", "space_group": "P4mm", "cell": {"a": 3.716, "c": 8.906}, "sites": [["Hf", "1a", 0, 0, 0], ["V", "1b", 0.5, 0.5, 0.4614], ["Cu", "2c", 0.5, 0, 0.7244], ["Ge", "1a", 0, 0, 0.5401], ["Ge", "1b", 0.5, 0.5, 0.9116], ["Ge", "2c", 0.5, 0, 0.2456]]}}, "values": {"formation_energy_eV_per_atom": -0.246, "energy_above_hull_meV_per_atom": 51, "cohesive_energy_eV_per_atom": 4.54, "band_gap_eV": 0.0, "states_at_fermi_level_per_eV_per_atom": 0.21, "unenhanced_sommerfeld_coefficient_mJ_per_K2_per_mol_of_atoms": 0.49, "density_g_per_cm3": 8.93, "volume_Å3_per_atom": 15.03, "magnetic_order": "ferromagnetic", "kind_of_order_is_decided_in_this_method": false, "net_moment_μB_per_formula_unit": 0.07, "formation_energy_with_spin_orbit_eV_per_atom": -0.245, "band_gap_with_spin_orbit_eV": 0.0, "states_at_fermi_level_with_spin_orbit_per_eV_per_atom": 0.21, "dimensions_of_bonding": 3, "is_polar": true, "nearest_neighbours_Å": {"Cu–Ge": 2.45, "Ge–Ge": 2.6, "V–Ge": 2.66, "Hf–Ge": 2.73}, "neighbours": {"Hf": "8 Ge (4 at 2.73 and 4 at 2.85 Å) and 4 Cu at 3.08 Å [distorted cuboctahedron]", "V": "8 Ge (4 at 2.66 and 4 at 2.69 Å) and 4 Cu at 2.96 Å [distorted cuboctahedron]", "Cu": "4 Ge (2 at 2.45 and 2 at 2.46 Å), 4 Cu at 2.60 Å, 2 V at 2.96 Å and 2 Hf at 3.08 Å [cuboctahedron]", "Ge1": "4 Cu at 2.45 Å and 4 V at 2.69 Å", "Ge2": "4 Cu at 2.46 Å and 4 Hf at 2.73 Å", "Ge3": "4 Ge at 2.60 Å, 2 V at 2.66 Å and 2 Hf at 2.85 Å"}, "shortest_distances_of_other_pairs_Å": {"Hf–Hf": 3.68, "V–V": 3.68}, "lowest_mixture_of_other_formulas": [{"formula": "Hf2V3Ge4", "space_group": "P2_1/c", "share_of_atoms": 0.375, "formation_energy_eV_per_atom": -0.607, "structure_is_from": "Alexandria"}, {"formula": "Ge", "share_of_atoms": 0.25}, {"formula": "Cu", "share_of_atoms": 0.208}, {"formula": "HfCuGe2", "space_group": "P4/nmm", "share_of_atoms": 0.167, "formation_energy_eV_per_atom": -0.414, "structure_is_from": "the Materials Project"}], "energy_above_that_mixture_meV_per_atom": 51}, "notes_on_the_results": {"notes": ["The formation energy is relative to hcp Hf, bcc V, fcc Cu and diamond Ge.", "The magnetic order is undecided, since the lowest states are too close to rank with confidence. DFT often gives a metal weak moments that the real one lacks, so this one's may not be real."]}, "run_times": {"relaxation_and_ground_state": ["The learned potential PET-OMat, first guess at the structure, which DFT may not use (8 atoms): 7 s on 4 vCPUs (Intel Xeon).", "r²SCAN single point, 11 runs: from 13 s (8 atoms, 384 k-points, light settings) to 73 s (16 atoms, 192 k-points, spin-polarised, light settings) on 4 vCPUs (AMD EPYC), summing to 5.5 min.", "r²SCAN single point, 5 runs (16 atoms, spin-polarised): from 27 s (243 k-points, light settings) to 49 s (256 k-points, light settings) on 16 vCPUs (AMD EPYC), summing to 2.9 min.", "r²SCAN relaxation, 2 runs (8 atoms, 294 k-points, spin-polarised): 22 s (6 steps) and 36 s (8 steps) on 16 vCPUs (AMD EPYC).", "r²SCAN single point with band energies (8 atoms, 784 k-points, bands at 178 k-points, spin-polarised): 30 s on 16 vCPUs (AMD EPYC).", "r²SCAN single point with density of states (8 atoms, 144 k-points, 1,152-point k-mesh for the density of states, spin-polarised): 36 s on 4 vCPUs (AMD EPYC).", "r²SCAN+SOC single point with density of states (8 atoms, 144 k-points, 1,152-point k-mesh for the density of states): 29 s on 16 vCPUs (AMD EPYC).", "Together these used 1.7 vCPU-hours."]}}